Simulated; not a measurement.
{"formula": "In4Sb2S9", "space_group": "P-3c1", "property": "Seebeck coefficient against doping and temperature", "of": {"carriers": "holes"}, "method": {"name": "Boltzmann equation at a constant relaxation time, on r²SCAN's bands with spin–orbit coupling", "program": "The DFT code and BoltzTraP2 26.3.1", "known_error": "In our only tests with gaps over 1 eV in r²SCAN, on three oxides and TiCoSb, whose gaps reach 2.2 eV, it fell short of all 14 measured coefficients, typically by a third. Our checks add no k-points between the lines that a note describes, so a value can occasionally be off by several times what they show, above all where many bands cross near an edge, as in a supercell."}, "notes": ["Each mass is that of one parabolic band with as many holes and the same conductivity or Seebeck coefficient. Those are of the holes alone, and count the undoped crystal's own among them.", "The values without an axis are for grains of all orientations side by side.", "While one sign of carrier conducts, the coefficient depends on how the relaxation time changes with energy, and not on its length. The second set of values has scattering in proportion to the density of states, which in doped crystals missed measurements by more, nearly always falling short, and sometimes had the wrong sign.", "The highest power factor is sought among the dopings of 10¹⁷ to 10²¹ per cm³ that give the coefficient the carriers' own sign, and leave the Fermi level within 0.5 eV of the gap.", "Doping only moves the Fermi level in the static crystal's bands, which is crude at 10²¹ per cm³. Phonon drag and polarons are left out, and whether the crystal can be so doped or so heated isn't calculated."], "caution": "Some of these results are doubtful; see the notes after them.", "structure": {"cell": {"a": 6.696, "c": 18.136}, "sites": [["In", "4d", "1/3", "2/3", 0.0211], ["In", "4d", "1/3", "2/3", 0.3164], ["Sb", "4c", 0, 0, 0.1485], ["S", "6f", 0.3167, 0, 0.25], ["S", "12g", 0.035, 0.3739, 0.919]], "relaxed_in": "r²SCAN", "starting_structure": "a calculated one from the Alexandria database"}, "values": {"net_doping_per_cm3": [1e+18, 1e+19, 1e+20, 1e+21], "seebeck_coefficient_microvolt_per_K": {"300 K": [668, 470, 270, 68], "600 K": [707, 509, 310, 103], "900 K": [321, 524, 333, 129]}, "seebeck_coefficient_with_scattering_by_density_of_states_microvolt_per_K": {"300 K": [667, 469, 271, null], "600 K": [703, 506, 306, 95], "900 K": [110, 512, 327, 122]}, "seebeck_coefficient_by_axis_microvolt_per_K": {"a": {"300 K": [671, 472, 273, 71], "600 K": [714, 516, 316, 114], "900 K": [132, 534, 349, 152]}, "c": {"300 K": [667, 468, 269, null], "600 K": [704, 506, 306, 97], "900 K": [469, 519, 323, 115]}}, "conductivity_over_relaxation_time_1e18_per_ohm_m_s": {"300 K": [0.023, 0.23, 2.3, 20], "600 K": [0.019, 0.19, 1.9, 16], "900 K": [0.025, 0.16, 1.5, 13]}, "conductivity_over_relaxation_time_by_axis_1e18_per_ohm_m_s": {"a": {"300 K": [0.012, 0.12, 1.2, 10], "600 K": [0.01, 0.1, 1.0, 8.7], "900 K": [0.017, 0.087, 0.85, 7.5]}, "c": {"300 K": [0.046, 0.46, 4.6, 40], "600 K": [0.038, 0.38, 3.7, 31], "900 K": [0.042, 0.3, 2.9, 24]}}, "undoped_seebeck_coefficient_microvolt_per_K": {"600 K": -297, "900 K": -248}, "undoped_seebeck_coefficient_with_scattering_by_density_of_states_microvolt_per_K": {"600 K": -647, "900 K": -409}, "undoped_seebeck_coefficient_by_axis_microvolt_per_K": {"a": {"600 K": -582, "900 K": -432}, "c": {"600 K": null, "900 K": -13}}, "undoped_conductivity_over_relaxation_time_1e18_per_ohm_m_s": {"600 K": 0.00041, "900 K": 0.023}, "undoped_conductivity_over_relaxation_time_by_axis_1e18_per_ohm_m_s": {"a": {"600 K": 0.00033, "900 K": 0.019}, "c": {"600 K": 0.00057, "900 K": 0.031}}, "undoped_carriers_of_each_sign_per_cm3": {"600 K": 7700000000000000.0, "900 K": 5e+17}, "fermi_level_below_the_valence_band_top_eV": {"300 K": [-0.15, -0.09, -0.02, 0.08], "600 K": [-0.34, -0.22, -0.09, 0.06], "900 K": [-0.52, -0.36, -0.18, 0.03]}, "conductivity_mass_in_electron_masses": {"300 K": [1.2, 1.2, 1.2, 1.4], "600 K": [1.5, 1.5, 1.5, 1.7], "900 K": [1.8, 1.8, 1.8, 2.2]}, "seebeck_mass_in_electron_masses": {"300 K": [3.9, 3.9, 3.7, 2.3], "600 K": [2.6, 2.6, 2.6, 1.9], "900 K": [2.1, 2.1, 2.0, 1.7]}, "highest_power_factor_over_relaxation_time_1e10_W_per_m_K2_s": {"300 K": 21, "600 K": 26, "900 K": 26}, "doping_at_that_power_factor_per_cm3": {"300 K": 3e+20, "600 K": 4e+20, "900 K": 5e+20}, "seebeck_coefficient_at_that_power_factor_microvolt_per_K": {"300 K": 180, "600 K": 191, "900 K": 195}, "gap_of_these_bands_eV": 1.11}, "ground_state": {"method": "r²SCAN", "program": "dft", "energy_above_hull_meV_per_atom": 82, "magnetic_order": "none"}, "notes_on_the_results": {"notes": ["The undoped crystal's own electrons and holes change the coefficient by 10 μV/K or more up to 10¹⁸ per cm³ at 900 K, and the second set's often at heavier doping and lower temperature too. Those values hang on the gap, and on giving electrons and holes the same relaxation time. r²SCAN usually makes a gap too narrow. HSE06 gives these bands a gap of 1.43 eV.", "The bands have a gap of 1.11 eV, against a gap of 1.14 eV without spin–orbit coupling.", "The sums count the calculated bands' states within 1.2 eV of the band edges, with BoltzTraP2's limit on the Fermi function's argument (fd._FD_XMAX) set to 60. For the second set, our script finds the mean squared velocity at each energy in bins of 0.005 meV, on up to eight randomly shifted k-meshes.", "BoltzTraP2 interpolated the bands from 837 k-points that symmetry leaves distinct, and misses further points near the edges by about 1 meV. The crystal's lattice planes lie up to 18.1 Å apart, so each k-point near a band edge was put on a line of 16 across the zone, at right angles to those planes. As a check, the sums were repeated with lines of half as many, and with a Fourier series that is smoother from one line to the next, each time with other random shifts. That changes the given tables of Seebeck coefficients and conductivities by 5% or less, with a coefficient's size taken as at least 86 μV/K and at most 500. Any that it changes by over 5%, or doesn't give, is null, as is an axis's coefficient wherever its conductivity is. So is any mass or power factor that rests on one, or itself changes by over 10%, or whose best doping isn't settled.", "The undoped values hang on the gap, and the coefficient above all on the assumption that electrons and holes have the same relaxation time. At 600 K they hold only for a perfect crystal, since a real one's defects can outnumber so few carriers. At 300 K so few carriers cross the gap that they aren't given.", "The remaining notes are on the crystal's structure and ground state.", "Without spin–orbit coupling, a narrow gap in r²SCAN of a compound of Sb, Te, Hg or Tl can be too wide as well as too narrow."]}, "run_times": {"this_property": ["r²SCAN+SOC single point with band energies, 4 runs (30 atoms, 36 k-points): from 50 s (bands at 14 k-points) to 5.3 min (bands at 117 k-points) on 16 vCPUs (Intel Xeon), summing to 14 min.", "r²SCAN+SOC single point with band energies, 4 runs (30 atoms, 36 k-points, bands at 135 k-points): 2.8 to 11 min each on 16 vCPUs (Intel Xeon), summing to 28 min.", "BoltzTraP2, band interpolation and Boltzmann transport, 3 runs (30 atoms, 14 bands): from 15 s (425 irreducible k-points) to 25 s (837 irreducible k-points) on 4 vCPUs (AMD EPYC), summing to 59 s.", "Together these used 11 vCPU-hours."]}}